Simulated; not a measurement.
{"formula": "Ca7CuPt2O12", "space_group": "C2", "property": "relaxed structure and formation energy", "method": {"name": "r²SCAN", "program": "dft", "known_error": "On oxides and halides in our tests, it missed measured formation enthalpies by 0.07 eV per atom and volumes by 1% on average. Its competing phases and elements may have used one too. Put on one zero, their energies agreed within 0.13 meV per atom in nine of ten, but about one magnetic run in fifty ended in another state."}, "notes": ["The values with spin–orbit coupling rest on a further run, with no atom moved and the spins started along c. All the others leave it out.", "The hull is built from a list of measured and predicted phases of these elements, in the same method. Most of those were relaxed by a learned potential and then loosely by DFT, which in a few left the potential's cell as it was.", "In our tests the cohesive energies of 22 transition metals missed by 0.4 eV per atom on average, and a compound carries its elements' errors in proportion.", "A label such as Ca1 counts that element's sites, in the structure's order.", "The formation energy is relative to fcc Ca, fcc Cu, fcc Pt and O₂ molecules.", "Our list of phases has no other structure of this formula, so none was compared.", "r²SCAN binds monovalent Cu in oxides too weakly against divalent Cu and the metal, by about 0.1 eV for each Cu atom in our test against measurement. So it makes Cu₂O unstable against CuO and Cu, though the real one is stable.", "r²SCAN can choose the wrong magnetic order, or give one to a crystal that really has none."], "caution": "Some of these results are doubtful; see the notes after them.", "structure": {"cell": {"a": 9.145, "b": 9.311, "c": 6.487, "beta": 91.1}, "sites": [["Ca", "2a", 0, 0, 0], ["Ca", "2a", 0, 0.3582, 0], ["Ca", "2b", 0, 0.2104, 0.5], ["Ca", "4c", 0.1808, 0.6836, 0.1341], ["Ca", "4c", 0.1867, 0.5415, 0.6322], ["Cu", "2b", 0, 0.8036, 0.5], ["Pt", "4c", 0.246, 0.8693, 0.75], ["O", "4c", 0.0641, 0.4741, 0.3034], ["O", "4c", 0.0557, 0.7645, 0.793], ["O", "4c", 0.1359, 0.0518, 0.6868], ["O", "4c", 0.1372, 0.1878, 0.1822], ["O", "4c", 0.2131, 0.8038, 0.456], ["O", "4c", 0.2375, 0.4274, 0.9505]], "relaxed_in": "r²SCAN", "before_relaxation": {"source": "a measured one from the Crystallography Open Database", "space_group": "C2", "cell": {"a": 9.074, "b": 9.253, "c": 6.484, "beta": 91.45}, "sites": [["Ca", "2a", 0, 0, 0], ["Ca", "2a", 0, 0.3432, 0], ["Ca", "2b", 0, 0.2221, 0.5], ["Ca", "4c", 0.18, 0.6776, 0.1339], ["Ca", "4c", 0.1855, 0.5404, 0.6382], ["Cu", "2b", 0, 0.8044, 0.5], ["Pt", "4c", 0.2479, 0.851, 0.7544], ["O", "4c", 0.0553, 0.4488, 0.3], ["O", "4c", 0.064, 0.7457, 0.791], ["O", "4c", 0.1213, 0.0257, 0.659], ["O", "4c", 0.142, 0.175, 0.185], ["O", "4c", 0.2128, 0.7936, 0.461], ["O", "4c", 0.2361, 0.4243, 0.949]]}}, "values": {"formation_energy_eV_per_atom": -2.347, "energy_above_hull_meV_per_atom": 15, "cohesive_energy_eV_per_atom": 5.25, "band_gap_eV": 1.29, "gap_is_direct": false, "least_direct_gap_eV": 1.32, "density_g_per_cm3": 5.57, "volume_Å3_per_atom": 12.55, "magnetic_order": "ferromagnetic", "kind_of_order_is_decided_in_this_method": false, "net_moment_μB_per_formula_unit": 1.0, "formation_energy_with_spin_orbit_eV_per_atom": -2.354, "band_gap_with_spin_orbit_eV": 1.22, "dimensions_of_bonding": 3, "is_polar": true, "nearest_neighbours_Å": {"Cu–O": 1.98, "Pt–O": 2.01, "Ca–O": 2.27}, "neighbours": {"Ca1, Ca4 and Ca5": "8 O at 2.35 to 2.72 Å", "Ca2": "6 O (2 at 2.29, 2 at 2.31 and 2 at 2.33 Å) [distorted CaO₆ trigonal prism]", "Ca3": "8 O (4 at 2.27 to 2.44 and 4 at 2.77 to 2.83 Å)", "Cu": "6 O (2 at 1.98, 2 at 1.99 and 2 at 2.88 Å) and 2 Pt at 2.81 Å [CuO₄ square, angles 84 to 96°; 2 more O at 3.38 Å]", "Pt": "6 O at 2.01 to 2.04 Å [PtO₆ octahedron, angles 83 to 96°]", "O1": "1 Pt at 2.03 Å and 5 Ca (4 at 2.31 to 2.49 and 1 at 2.83 Å)", "O2 and O5": "1 Cu at 1.98 to 1.99 Å, 1 Pt at 2.02 Å (Cu–O–Pt 89 to 90°) and 4 Ca at 2.35 to 2.77 Å", "O3": "1 Pt at 2.01 Å, 4 Ca at 2.27 to 2.66 Å and 1 Cu at 2.88 Å", "O4 and O6": "1 Pt at 2.02 to 2.04 Å and 5 Ca at 2.29 to 2.72 Å"}, "shortest_distances_of_other_pairs_Å": {"Ca–Pt": 2.81, "Ca–Cu": 3.09, "Ca–Ca": 3.33}, "lowest_mixture_of_other_formulas": [{"formula": "Ca2PtO4", "space_group": "Pbam", "share_of_atoms": 0.557, "formation_energy_eV_per_atom": -2.213, "structure_is_from": "OQMD"}, {"formula": "Ca2CuO3", "space_group": "Immm", "share_of_atoms": 0.273, "formation_energy_eV_per_atom": -2.418, "structure_is_from": "the Materials Project"}, {"formula": "Ca6PtO8", "space_group": "Fm-3m", "share_of_atoms": 0.171, "formation_energy_eV_per_atom": -2.756, "structure_is_by_analogy": true}], "energy_above_that_mixture_meV_per_atom": 15}, "measured": ["Measured at an unlisted temperature: a = 9.074 Å, b = 9.253 Å, c = 6.484 Å and β = 91.45° (Tomaszewska and Müller-Buschbaum, Zeitschrift für anorganische und allgemeine Chemie, 1992; COD 2002561). The relaxed volume is 1.5% larger. In the measured cell, the relaxed fractional coordinates put every atom within 0.27 Å of its measured place.", "Measured: volume 12.37 Å³/atom (diffraction)."], "notes_on_the_results": {"notes": ["DFT reaches this structure both by itself and after a learned potential has taken the relaxation's first steps. No distortion of lower symmetry was looked for, except any that an order of spins or orbitals brings, so the crystal may be unstable against one.", "Another state ties with parallel spins, which are shown by convention.", "The lowest orders that were compared lie within 1 meV per magnetic atom of each other, so in this method the crystal would order only below about 10 K, if at all, unless other pairs of spins couple more strongly.", "Through their 8 O, Ca1 and Ca5 each share faces with 4 Ca and 2 Pt, edges with 5 Ca and 2 Cu, and corners with 6 Ca and 2 Pt. Through its 6 O, Ca2 shares faces with 2 Pt, edges with 9 Ca, and corners with 6 Ca (Ca–O–Ca 163 to 170°). Through their 8 O, Ca3 and Ca4 each share faces with 4 Ca and 2 Pt, edges with 6 Ca and 1 Cu, and corners with 4 Ca, 2 Cu and 2 Pt. Through its 6 O, Cu shares faces with 2 Pt, edges with 9 Ca, and corners with 6 Ca. Through its 6 O, Pt shares faces with 7 Ca and 1 Cu, and corners with 6 Ca.", "The relaxed crystal is itself among the listed phases, one from the Materials Project, and the Materials Project or the COD lists a sample in its space group.", "The magnetic order is undecided, since the lowest states are too close to rank with confidence.", "The gap depends on the order: in r²SCAN and on the same k-points, another state, with opposed spins and no net moment, has a gap that is 0.10 eV wider.", "The band gap runs from the top of the valence bands at the zone-boundary point k = (0.5, 0.5, −0.5) in the majority spin to the bottom of the conduction bands at the zone-boundary point k = (0, 1, 0) in the other. The least direct gap within one spin lies at the zone-boundary point k = (0, 1, 0). Here k is in the reciprocal axes of the conventional cell.", "Without a U, the gap in r²SCAN of a compound with moments on an open d shell can be several times too narrow."]}, "run_times": {"relaxation_and_ground_state": ["The learned potential PET-MAD, first guess at the structure, which DFT may not use (22 atoms): 15 s on 4 vCPUs (AMD EPYC).", "r²SCAN single point, 4 runs (22 atoms, 32 k-points): from 14 s (light settings) to 36 s (spin-polarised) on 4 vCPUs (AMD EPYC), summing to 1.8 min.", "r²SCAN single point, 7 runs (spin-polarised): from 14 s (44 atoms, 16 k-points, light settings) to 50 s (44 atoms, 4×4×4 k-mesh) on 16 vCPUs (AMD EPYC), summing to 3.0 min.", "r²SCAN relaxation, 2 runs (22 atoms, spin-polarised, 5 steps): 16 s (24 k-points) and 17 s (32 k-points) on 16 vCPUs (AMD EPYC).", "r²SCAN single point with band energies, 4 runs (22 atoms, spin-polarised): from 16 s (24 k-points, bands at 16 k-points) to 53 s (128 k-points, bands at 89 k-points) on 16 vCPUs (AMD EPYC), summing to 2.5 min.", "r²SCAN+SOC single point with band energies (22 atoms, 24 k-points, bands at 16 k-points): 88 s on 16 vCPUs (AMD EPYC).", "Together these used 2.1 vCPU-hours."]}}